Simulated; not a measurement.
{"formula": "LaWO4Br", "space_group": "C2/m", "property": "band gap", "method": {"name": "HSE06, without phonons or spin–orbit coupling, but for the values that name the coupling", "program": "dft", "known_error": "In our tests on 25 oxides of early transition metals to which it gave 2 to 4 eV, HSE06 missed the measured gap, mostly an edge of absorption, by 0.4 eV on average, and was usually too wide."}, "notes": ["HSE06's band edges were sought on its k-mesh, at points where the ground state's bands lie at or near their edges, and where its own levels pointed to a narrower gap. So a place that symmetry doesn't fix is usually taken from those bands, and is only rough.", "The change that spin–orbit coupling makes to the gap is from HSE06 made self-consistent with it.", "Coordinates of k are in the reciprocal axes of the conventional cell."], "values": {"band_gap_eV": 3.75, "gap_type": "indirect", "valence_top_at": "Γ", "conduction_bottom_at": "zone-boundary point k = (0, 0, 0.5)", "least_direct_gap_eV": 4.06, "least_direct_gap_at": "near k = (0, 0.25, 0)", "band_gap_with_spin_orbit_eV": 3.7, "least_direct_gap_with_spin_orbit_eV": 4.0}, "structure": {"cell": {"a": 10.859, "b": 7.574, "c": 7.165, "beta": 106.24}, "sites": [["La", "4i", 0.2314, 0, 0.1297], ["W", "4i", 0.3656, 0, 0.739], ["O", "4i", 0.3002, 0, 0.4842], ["O", "4i", 0.4653, 0, 0.2027], ["O", "8j", 0.1904, 0.3168, 0.1489], ["Br", "4i", 0.0168, 0, 0.7534]], "relaxed_in": "r²SCAN", "starting_structure": "a calculated one from the Alexandria database"}, "ground_state": {"method": "r²SCAN", "program": "dft", "energy_above_hull_meV_per_atom": 0, "band_gap_eV": 3.01, "band_gap_with_spin_orbit_eV": 2.96, "magnetic_order": "none"}, "run_times": {"this_property": ["HSE06 single point with band energies, 2 runs (14 atoms): 6 s (18 k-points, bands at 1 k-point) and 24 s (3×3×3 k-mesh, bands at 6 k-points) on 16 vCPUs.", "HSE06+SOC single point with band energies (14 atoms, 18 k-points, bands at 1 k-point): 64 s on 16 vCPUs (Intel Xeon).", "Together these used 25 vCPU-minutes."]}}